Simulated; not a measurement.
{"formula": "ZnBeTe2", "space_group": "R3m", "property": "second-order optical susceptibility", "method": {"name": "r²SCAN perturbation theory to third order, for the electrons at low frequency with the ions held, on the structure from r²SCAN+rVV10", "program": "The DFT code, with our own scripts for the figures over directions", "known_error": "In our tests on 17 crystals with gaps over 1.5 eV in r²SCAN, a main entry was typically 15% from the one measured with infrared light and at worst 3 times it, in NaNO₂, and small entries were far rougher."}, "notes": ["The response has local fields but no excitons, and keeps r²SCAN's own gap, which is about 2.2 eV on its k-mesh, though a mesh can miss the band edges.", "d is half of χ⁽²⁾, in Voigt's notation with x along a and z along c. Symmetry, and Kleinman's at low frequency, gives the entries that aren't listed, and all change sign in the inverted crystal.", "A powder's d is Kurtz and Perry's root mean square over orientations, which ignores phase matching. The largest d is a size, without its sign.", "The values leave out spin–orbit coupling.", "The remaining notes are on the crystal's structure and ground state.", "The gap in r²SCAN+rVV10 is typically 20 to 30% too narrow, by our tests.", "With spin–orbit coupling a gap in r²SCAN+rVV10 is usually too narrow, so it needn't be nearer the real one than the gap without."], "structure": {"cell": {"a": 4.146, "c": 20.369}, "sites": [["Zn", "3a", 0, 0, 0], ["Be", "3a", 0, 0, 0.4988], ["Te", "3a", 0, 0, 0.1286], ["Te", "3a", 0, 0, 0.6184]], "relaxed_in": "r²SCAN+rVV10", "starting_structure": "a calculated one from the Alexandria database"}, "values": {"powder_d_pm_per_V": 20.1, "largest_d_with_pump_and_harmonic_polarised_alike_pm_per_V": 29.9, "light_polarised_for_that_d": "along c", "d_pm_per_V": {"d33": 29.9, "d22": -19.3, "d31": -12.8}, "refractive_indices_for_light_polarised": {"across c": 2.701, "along c": 2.726}, "miller_ratio_pm_per_V": 0.079}, "ground_state": {"method": "r²SCAN+rVV10", "program": "dft", "energy_above_hull_meV_per_atom": 28, "magnetic_order": "none"}, "notes_on_the_results": {"notes": ["Miller's ratio is the powder's d over the cube of the mean linear susceptibility. The run bounds its own numerical error at 0.01 pm/V in an entry of d."]}, "run_times": {"this_property": ["r²SCAN DFPT Raman tensors and χ⁽²⁾ with their ground state (4 atoms, 6×6×6 k-mesh, 12×12×12 k-mesh for the density and further k-points of its own for the field's response): 2.4 min on 16 vCPUs (Intel Xeon)."]}}